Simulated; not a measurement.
{"formula": "Sc2Ir5GeB2", "space_group": "P4/mbm", "property": "orbital make-up of the electronic states", "method": {"name": "r²SCAN, with Löwdin's projections of the states", "program": "our DFT code", "known_error": "In our tests on 61 crystals, our DFT code and VASP agreed within 0.05 eV on a centre and 1 point on a share nine times in ten, but another choice of orbitals often changes a share by 10 to 60% of itself, and typically moves a centre by 0.1 eV, or by 0.3 for an early metal's d and 0.7 for a metal's p."}, "notes": ["Our DFT code projects the states on free atoms' orbitals, made orthogonal by Löwdin's method, and our own script averages over energy, so counts and shares are approximate.", "A shell's centre is the mean energy of the middle 80% of its filled states, over all its element's atoms, and its marks are the means around their 10% and 90% points. Its count includes its share of the bonds, so a formally empty shell has one too.", "Energies are from the Fermi level, and states are counted down to −12 eV, or −17 for Sc 3d, Ge 4s, Ge 4p and B 2p. A shell may have gaps between its marks, so its centre is a mean and needn't be a level. Weight in a distant band can pull a mark far out, and the centre too.", "Densities of states are of both spins, and are converged to about 5%, except beside narrow peaks and in dips. Those at the Fermi level are averaged over about 0.1 eV, so beside a steep edge they take in its tail.", "The rest of the states lies in shells that aren't named, such as most elements' outer s, or in no orbital, as between the atoms. Most metals' empty p shells aren't projected on, so their neighbours' counts and shares take in part of that weight.", "The d shell of Sc is wide enough to take in part of the neighbours' states, so its weight in the filled states and at the Fermi level can be too high.", "These states are calculated without spin–orbit coupling, which would split Ir 5d."], "values": {"filled_shells": {"Sc 3d": {"electrons_per_atom": 1.8, "centre_eV": -3.36, "lower_mark_eV": -7.1, "upper_mark_eV": -0.9}, "Ir 5d": {"electrons_per_atom": 7.9, "centre_eV": -3.82, "lower_mark_eV": -6.7, "upper_mark_eV": -1.6}, "Ge 4s": {"electrons_per_atom": 1.4, "centre_eV": -10.38, "lower_mark_eV": -12.4, "upper_mark_eV": -5.4}, "Ge 4p": {"electrons_per_atom": 2.9, "centre_eV": -5.1, "lower_mark_eV": -8.2, "upper_mark_eV": -1.9}, "B 2p": {"electrons_per_atom": 2.6, "centre_eV": -5.46, "lower_mark_eV": -7.9, "upper_mark_eV": -2.0}}, "states_at_the_fermi_level_per_eV_per_atom": 0.24, "mean_states_per_eV_per_atom_in_ranges_from_the_fermi_level": {"−1.5 to 0 eV": 0.33, "−0.3 to 0 eV": 0.24, "0 to 0.3 eV": 0.23, "0 to 1.5 eV": 0.45}, "shares_at_the_fermi_level_percent": {"Ir 5d": 58, "Sc 3d": 12, "B 2p": 6, "Ge 4p": 5, "Ge 4s": 4, "the rest": 15}, "states_at_the_fermi_level_per_eV_per_atom_of_its_element": {"Sc 3d": 0.14, "Ir 5d": 0.28, "Ge 4s": 0.096, "Ge 4p": 0.13, "B 2p": 0.069}}, "structure": {"cell": {"a": 9.23, "c": 3.145}, "sites": [["Sc", "4g", 0.1753, 0.6753, 0], ["Ir", "2c", 0, 0.5, 0.5], ["Ir", "8j", 0.0711, 0.2156, 0.5], ["Ge", "2a", 0, 0, 0], ["B", "4g", 0.3763, 0.8763, 0]], "relaxed_in": "r²SCAN", "starting_structure": "a calculated one from the Materials Project"}, "ground_state": {"method": "r²SCAN", "program": "our DFT code", "energy_above_hull_meV_per_atom": 0, "magnetic_order": "none"}, "notes_on_the_results": {"notes": ["Within 1.5 eV of the Fermi level the density of states, per eV and atom and averaged over about 0.1 eV, is highest (0.83) at the upper end of that range. Within 1.5 eV of the Fermi level it is lowest (0.16) at −0.40 eV."]}, "run_times": {"this_property": ["Our DFT code, r²SCAN single point with density of states (20 atoms, 176 k-points, 1,029-point k-mesh for the density of states): 36 s on 16 vCPUs (AMD EPYC)."]}}